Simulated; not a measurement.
{"formula": "Cu2MnSnTe2Se2", "space_group": "C2", "property": "magnetocrystalline anisotropy and orbital moments", "method": {"name": "r²SCAN with spin–orbit coupling, in the projected form, by second variation", "program": "dft", "known_error": "On insulators with first-row d³ or high-spin d⁵ ions in our tests, it missed the measured anisotropy by up to 0.35 meV per magnetic atom. On eight of those in the DFT code, second variation missed by up to 0.13 meV, which was half of that crystal's measured value, and gave the wrong sign for one with a tiny anisotropy. r²SCAN has no unique form for spins that can tilt. On 60 random magnets with small cells, in the DFT code but with older PAW data and coarser k-meshes, the spin–orbit part in its multicollinear form, which we trust less, differed from the projected form's by a median of 21%, and had the other sign for 6. In the projected form, second variation came within 10% of self-consistent runs for 56 of the 58 of those that had both."}, "notes": ["The anisotropy is for 0 K, and includes the dipolar energy. We haven't tested the orbital moments against measurements.", "The remaining notes are on the crystal's structure and ground state.", "r²SCAN+rVV10 can choose the wrong magnetic order, or give one to a crystal that really has none."], "caution": "Some of these results are doubtful; see the notes after them.", "values": {"anisotropy_constant_MJ_per_m3": 0.13, "anisotropy_energy_meV_per_magnetic_atom": 0.17, "easy_axis": "[0.68 0 1]", "hard_axis": "[−0.14 0 1]", "direction_is_clear_of_the_known_error": false, "orbital_moments_μB": {"spins along [0.68 0 1]": {"Mn": 0.021}, "spins along b": {"Mn": 0.017}}}, "structure": {"cell": {"a": 13.155, "b": 5.941, "c": 5.935, "beta": 116.25}, "sites": [["Cu", "4c", 0.2499, 0, 0.2749], ["Mn", "2a", 0, 0.4722, 0], ["Sn", "2b", 0, 0.0193, 0.5], ["Te", "4c", 0.1394, 0.7454, 0.8947], ["Se", "4c", 0.136, 0.2555, 0.3815]], "relaxed_in": "r²SCAN+rVV10", "starting_structure": "a calculated one from the Open Quantum Materials Database"}, "ground_state": {"method": "r²SCAN+rVV10", "program": "dft", "energy_above_hull_meV_per_atom": 54, "magnetic_order": "antiferromagnetic"}, "notes_on_the_results": {"notes": ["In the calculated order, spins are opposed in half of the Mn–Mn pairs at 5.94 Å and in none at 7.22 Å. The real crystal's pattern can be another.", "Spin–orbit coupling is added to the collinear state by second variation. In r²SCAN the spin moments within atomic spheres are Mn ±4.23 μB. Without spin–orbit coupling, and on a rough k-mesh, the gap is about 0.2 eV.", "The easiest direction comes out as [0.68 0 1]. Spins along b cost 0.169 meV per magnetic atom more, and along [−0.14 0 1], the hardest, 0.281. The barrier between the first two is K = 0.130 MJ/m³. In our tests on insulators semilocal functionals have missed by as much as this K, so which direction is easiest is in some doubt.", "In meV per magnetic atom, the energy along b less that along [0.68 0 1] is made of +0.186 from spin–orbit coupling in second variation and −0.018 from the dipolar fields between the atoms (without a sample's shape). Half the change in each element's spin–orbit energy is Cu +0.008, Mn +0.148, Sn +0.017, Te +0.043, Se −0.034. That splits what two elements cause together equally between them, and would add up to the first part if second order were exact.", "Orbital moments are means over a site's atoms, projected on orthogonalised (Löwdin) atomic orbitals, in second variation, and positive where parallel to the atom's spin.", "The dipolar part is summed over the spin density of the run without spin–orbit coupling. It leaves out each atom's field on itself, taking an atom to be all the points that lie nearest to it. With touching spheres as the atoms, it would be −0.019 meV per magnetic atom, in place of −0.018.", "In its projected form, r²SCAN sees the spin density only along the direction that is being tested, so a tilt of the spins away from that direction has no exchange field.", "The finest k-mesh has 400 points, with a smearing of 0.05 eV. The directions are compared by their free energies at that smearing. The PAW data and the cutoff, of 528 eV, are the defaults of the DFT code.", "The remaining notes are on the crystal's structure and ground state.", "The ground state's band edges weren't searched for again with spin–orbit coupling, so its gap with that may be too wide.", "Calculated moments can open a gap as narrow as this crystal's in one that is really a metal, as r²SCAN's do in TaSe₂, though a real gap may also be wider."]}, "run_times": {"this_property": ["r²SCAN single point (16 atoms, 50 k-points, spin-polarised): 39 s on 8 vCPUs (Intel Xeon).", "NumPy and SciPy, dipolar sum over the spin density: 10 s on 8 vCPUs (Intel Xeon).", "r²SCAN single point with force-theorem magnetic anisotropy, continued from the converged state, 2 runs (16 atoms, 50 k-points, spin-polarised): 95 s and 5.8 min (400-point k-mesh for the non-self-consistent bands) on 8 vCPUs (Intel Xeon).", "Together these used 66 vCPU-minutes."]}}